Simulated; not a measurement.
{"what": "The passage of one Sn atom through monolayer 1T-SnS₂ with no defect.", "series": ["Metals through monolayer 1T-SnS₂ with no defect (the metal changes)", "Sn through openings in monolayer 1T-SnS₂ (the opening changes)", "Sn through sheets with no defect (the sheet changes)"], "method": "Plane-wave PAW DFT in our DFT code, with a smooth cutoff about 330 eV, Gaussian smearing of 0.01 eV, a dipole correction and a search for lower electronic states at each minimum and top. Structures, and every value that names no other method, are from r²SCAN+rVV10 on Γ alone, at its own lattice constant. The values of HSE06+rVV10, rev-vdW-DF2, RPBE are single points at those structures, and not their own minima or saddles. HSE06's rVV10 has our DFT code's own fitted damping. RPBE has no dispersion. Each value under energies includes the change that r²SCAN+rVV10 gave on a Γ-centred 3×3 k-mesh. The periodic cell is neutral, with one guest, and the sheet free-standing, with no substrate, metal film or field. Energies are static, with no zero-point or thermal terms, and with collinear spin and no spin–orbit coupling.", "search": "The learned potential PET-MAD-S 1.6 proposed the structures: it dropped the atom on up to ten spots of each face (or of one, where they're alike) and put it at 16 random places in the sheet, all within 2.4 Å of the cell's middle, and relaxed 5 ways through, of which 1 had its minima relaxed in DFT. The minima and tops given here were then relaxed in r²SCAN+rVV10, with every atom free and the cell fixed, the tops by a climbing elastic band. The atom was also dropped on any of the usual sites that those lacked in r²SCAN+rVV10 itself. The path is the lowest over all those hops, which may be joined through copies by symmetry. Hops that looked far lower than the highest weren't climbed. No path was tried on which the atom stays behind in place of one of the sheet's, so a lower route may exist.", "lab_check": "The barriers are unchecked, as we found no measured one for a metal's passage through a known opening. Against related measurements, mostly on supported sheets or bulk crystals, r²SCAN+rVV10 missed two of our marks. Taking a top under the free atom's energy plus 0.3 eV as passable, it gave 4 of 5 reported outcomes (3 of them inferred with DFT's help), but not the only one that was blocked, Au at bilayer silica. For K on graphene it gave a binding 46% (0.46 eV) stronger, and a height just over 7% lower, than those on graphite, against marks of 25% and 7%. It met our marks on 6 bond lengths in graphene's holes (1.2% off on average; 4 are EXAFS fits of N-doped carbon powders) and on adatoms' sites and magnetism (5 of 6 right, but not Co's site).", "known_errors": "The search can miss a lower path or minimum. A second one, with other random starts and twice the effort, moved 5 of 58 random cases' barriers by over 0.1 eV: one down by 0.4 eV (53%), and four up by 8 to 14%. Another learned potential led DFT to a barrier over 0.1 eV lower in 2 of 27 (by 4 to 5%), and to such a deeper minimum in 1 of 28 (by 7% of its binding). Cells about twice as large moved 10 barriers by 0.05 eV on average (1.5% of their mean, but 45% of the smallest), and their binding energies by up to 7%, though the cases that depend most on the k-mesh weren't among them. In 4 cases VASP, on the same structures, differed by up to 0.02 eV in the barrier (at most 8%) and up to 0.13 eV in the binding energy (29% of that one).", "definitions": "A minimum counts if the guest has pulled none of the sheet's atoms from its place, or else only where no other was found. A landing is the lowest such one that an atom dropped from that side relaxed into, which can lie within the sheet, or at which the proposed paths stopped at over 2.0 Å from the middle on that side, if the way from there has the same top. A barrier is the path's top over that landing, so it leaves out the energy to get away again afterwards. The binding energy is the free atom's and the empty sheet's, less that of the deepest minimum that counts, which needn't lie on the path. A height is over the sheet's middle plane, as that lies about the atom. The solid metal is β-Sn. An atom is out of its place if it has lost over half of its bonds or, except at a landing, if the guest has taken its site. Such exchanges weren't searched for, and can lie much deeper.", "doubts": ["Some of these results are doubtful; see the notes after them."], "empty_sheet": {"cell": "Sn16S32", "unstrained_lattice_constant_A": 3.655, "faces_are_alike": true, "widest_straight_channel_radius_to_the_nuclei_A": 1.21, "cell_moment_muB": {"r²SCAN+rVV10": 0.0, "HSE06+rVV10": 0.0, "rev-vdW-DF2": 0.0, "RPBE": 0.0}, "highest_filled_and_lowest_empty_level_from_the_upper_vacuum_eV": {"r²SCAN+rVV10": [-7.16, -5.14], "HSE06+rVV10": [-7.49, -4.97]}}, "free_atom_moment_muB": {"r²SCAN+rVV10": 2.0, "HSE06+rVV10": 2.0, "rev-vdW-DF2": 2.0, "RPBE": 2.0}, "outcome": "The highest hop stays outside the sheet, on one face, so the crossing itself is easier than the barrier.", "energies": {"barrier_from_above_eV": {"r²SCAN+rVV10": 1.88, "HSE06+rVV10": 1.81, "rev-vdW-DF2": 1.77, "RPBE": 1.47}, "binding_energy_eV": {"r²SCAN+rVV10": 2.35, "HSE06+rVV10": 2.28, "rev-vdW-DF2": 2.74, "RPBE": 1.94}, "top_over_the_free_atom_eV": {"r²SCAN+rVV10": -0.46, "HSE06+rVV10": -0.46, "rev-vdW-DF2": -0.97, "RPBE": -0.47}, "deepest_minimum_over_the_solid_metal_eV": {"r²SCAN+rVV10": 1.04}, "top_over_the_solid_metal_eV": {"r²SCAN+rVV10": 2.93}}, "agreement": {"barrier_from_above": "The 4 functionals span 0.41 eV (22% of r²SCAN+rVV10's value), and agree on the sign.", "binding_energy": "The 4 functionals span 0.80 eV (34% of r²SCAN+rVV10's value), and agree on the sign.", "top_over_the_free_atom": "The 4 functionals span 0.51 eV (111% of r²SCAN+rVV10's value), and agree on the sign."}, "rates": {"about": "log₁₀ of the passages a second of an atom at the upper landing, by Arrhenius's law with an assumed, and not calculated, attempt frequency of 10¹³ per second. It leaves out getting away on the far side, and the atom's leaving by easier ways.", "at_100_C": {"r²SCAN+rVV10": -12.4, "HSE06+rVV10": -11.4, "rev-vdW-DF2": -10.9, "RPBE": -6.9, "spread_in_decades": 5.5}, "at_400_C": {"r²SCAN+rVV10": -1.1, "HSE06+rVV10": -0.6, "rev-vdW-DF2": -0.3, "RPBE": 2.0, "spread_in_decades": 3.1}}, "landing_from_above": {"height_A": 3.13, "nearest_neighbours_A": {"S": [2.6, 2.6, 2.6]}, "guest_hirshfeld_moment_muB": 0.0, "guest_bader_charge_e": 1.02, "largest_move_of_a_sheet_atom_A": 0.11, "cell_moment_muB": {"r²SCAN+rVV10": 0.0, "HSE06+rVV10": 0.0, "rev-vdW-DF2": 0.0, "RPBE": 0.0}, "highest_filled_and_lowest_empty_level_from_the_upper_vacuum_eV": {"r²SCAN+rVV10": [-5.17, -4.67], "HSE06+rVV10": [-5.19, -4.49]}}, "top_of_the_path": {"height_A": 3.11, "nearest_neighbours_A": {"S": [2.48, 2.57]}, "guest_hirshfeld_moment_muB": 0.0, "guest_bader_charge_e": 1.03, "sheet_bonds_opened": ["S–Sn from 2.57 to 3.47 Å", "S–Sn from 2.57 to 3.14 Å", "S–Sn from 2.57 to 5.19 Å", "S–Sn from 2.57 to 4.28 Å", "S–Sn from 2.57 to 5.02 Å"], "largest_move_of_a_sheet_atom_A": 3.07, "cell_moment_muB": {"r²SCAN+rVV10": 0.0, "HSE06+rVV10": 0.0, "rev-vdW-DF2": 0.0, "RPBE": 0.0}, "highest_filled_and_lowest_empty_level_from_the_upper_vacuum_eV": {"r²SCAN+rVV10": [-5.87, -4.75], "HSE06+rVV10": [-6.29, -4.6]}, "energy_of_bending_the_sheet_alone_eV": 5.27}, "path": {"about": "From above to below, in r²SCAN+rVV10, without the finer mesh. Energies count from the landing from above, and the images' include the smearing's entropy.", "steps": [{"minimum_eV": 0.0, "height_A": 3.13, "nearest_neighbours_A": {"S": [2.6, 2.6, 2.6]}}, {"hop": "climbed", "top_eV": 2.09, "images_height_A": [3.13, 3.13, 3.15, 3.19, 3.22, 3.22], "images_eV": [0.0, 0.2, 1.31, 1.92, 2.09, 1.89], "images_cell_moment_muB": [0, 0, 0, 0, 0, 0]}, {"minimum_eV": 1.89, "height_A": 3.22, "nearest_neighbours_A": {"S": [2.55, 2.64, 2.65], "Sn": [3.08]}}, {"hop": "climbed", "top_eV": 2.29, "images_height_A": [3.22, 3.19, 3.11, 3.03, 2.93], "images_eV": [1.89, 1.98, 2.29, 2.04, 1.95], "images_cell_moment_muB": [0, 0, 0, 0, 0]}, {"minimum_eV": 1.95, "height_A": 2.93, "nearest_neighbours_A": {"S": [2.52, 2.6, 2.61]}}, {"hop": "climbed", "top_eV": 2.29, "images_height_A": [2.93, 2.78, 2.74, 2.61, 2.62], "images_eV": [1.95, 2.06, 2.29, 1.96, 1.89], "images_cell_moment_muB": [0, 0, 0, 0, 0]}, {"minimum_eV": 1.89, "height_A": 2.62, "nearest_neighbours_A": {"S": [2.48, 2.62, 2.62]}}, {"hop": "climbed", "top_eV": 2.09, "images_height_A": [2.62, 2.52, 2.12, 1.44, 0.75, 0.2, -0.06], "images_eV": [1.89, 1.93, 2.09, 1.92, 1.24, 0.21, 0.0], "images_cell_moment_muB": [0, 0, 0, 0, 0, 0, 0]}, {"minimum_eV": 0.0, "height_A": -0.06, "nearest_neighbours_A": {"S": [2.51, 2.51, 2.55, 2.56, 2.62, 2.62]}}, {"hop": "not climbed, as it looked far lower than the highest"}, {"minimum_eV": 0.44, "height_A": -0.27, "nearest_neighbours_A": {"S": [2.47, 2.49, 2.49, 2.64, 2.64, 2.68]}}, {"hop": "climbed", "top_eV": 1.08, "images_height_A": [-0.27, -0.36, -0.68, -1.37, -2.45, -2.71], "images_eV": [0.44, 0.39, 0.49, 1.08, 0.56, 0.17], "images_cell_moment_muB": [0, 0, 0, 0, 0, 0]}, {"minimum_eV": 0.17, "height_A": -2.71, "nearest_neighbours_A": {"S": [2.58, 2.58, 2.58]}}, {"hop": "not climbed, as it looked far lower than the highest"}, {"minimum_eV": 0.44, "height_A": -3.28, "nearest_neighbours_A": {"S": [2.54, 2.66, 2.66]}}, {"hop": "not climbed, as it looked far lower than the highest"}, {"minimum_eV": 0.0, "height_A": -3.13, "nearest_neighbours_A": {"S": [2.6, 2.6, 2.6]}}]}, "structures": {"about": "Cartesian positions in Å, from r²SCAN+rVV10, of the guest and of 24 of the sheet's atoms about its way.", "cell": [[14.62, 0.0, 0.0], [-7.31, 12.662, 0.0], [0.0, 0.0, 17.0]], "empty": ["Sn -0.91 1.58 0.00", "S 0.91 0.53 1.46", "S -0.91 -0.53 -1.46", "Sn -2.74 4.75 0.00", "S -0.91 3.69 1.46", "S -2.74 2.64 -1.46", "Sn 0.91 -1.58 0.00", "S 2.74 -2.64 1.46", "S 0.91 -3.69 -1.46", "Sn 2.74 1.58 0.00", "S 4.57 0.53 1.46", "S 2.74 -0.53 -1.46", "Sn 0.91 4.75 0.00", "S 2.74 3.69 1.46", "S 0.91 2.64 -1.46", "Sn 4.57 -1.58 0.00", "S -4.57 -2.64 1.46", "Sn -4.57 1.58 0.00", "S -2.74 0.53 1.46", "S -4.57 -0.53 -1.46", "Sn -0.91 -4.75 0.00", "Sn -2.74 -1.58 0.00", "S -0.91 -2.64 1.46", "S -2.74 -3.69 -1.46"], "landing_from_above": ["Sn -0.92 -0.52 3.15", "Sn -0.91 1.63 -0.05", "S 0.85 0.49 1.52", "S -0.91 -0.53 -1.43", "Sn -2.75 4.76 0.02", "S -0.91 3.68 1.48", "S -2.71 2.66 -1.47", "Sn 0.95 -1.61 -0.04", "S 2.73 -2.63 1.48", "S 0.94 -3.68 -1.46", "Sn 2.82 1.63 -0.05", "S 4.61 0.52 1.47", "S 2.74 -0.56 -1.46", "Sn 0.92 4.76 0.02", "S 2.76 3.73 1.47", "S 0.88 2.65 -1.47", "Sn 4.58 -1.59 0.02", "S -4.55 -2.63 1.48", "Sn -4.65 1.63 -0.06", "S -2.68 0.49 1.52", "S -4.57 -0.56 -1.47", "Sn -0.91 -4.84 -0.05", "Sn -2.78 -1.61 -0.05", "S -0.92 -2.56 1.52", "S -2.77 -3.68 -1.46"], "top_of_the_path": ["Sn -1.17 -0.37 3.19", "Sn -0.85 1.49 0.06", "S 0.73 0.57 1.90", "S -0.93 -0.48 -1.39", "Sn -2.73 4.75 -0.07", "S -0.91 3.69 1.41", "S -2.71 2.62 -1.46", "Sn 1.04 -2.75 2.84", "S 3.17 -2.82 1.63", "S 0.91 -3.61 -1.35", "Sn 2.86 1.59 -0.16", "S 4.63 0.59 1.40", "S 2.65 -0.50 -1.35", "Sn 0.91 4.75 -0.06", "S 2.75 3.66 1.37", "S 0.90 2.58 -1.45", "Sn 4.54 -1.49 -0.17", "S -4.58 -2.57 1.28", "Sn -4.66 1.68 -0.20", "S -2.85 0.57 1.48", "S -4.58 -0.46 -1.59", "Sn -0.86 -4.72 -0.12", "Sn -2.73 -1.54 -0.18", "S -1.26 -2.69 1.73", "S -2.70 -3.67 -1.56"]}, "notes_on_the_results": {"doubts": ["The finer k-mesh moved r²SCAN+rVV10's binding energy from 2.89 to 2.35 eV, so it probably depends on the cell's size too. On that mesh the guest leaves a band partly filled, which at this coverage costs an energy that a lone atom wouldn't pay.", "The finer k-mesh moved r²SCAN+rVV10's barrier from 2.29 to 1.88 eV, so it probably depends on the cell's size too. On that mesh the guest leaves a band partly filled, which at this coverage costs an energy that a lone atom wouldn't pay."]}, "run_times": ["relaxation with r²SCAN+rVV10 in our DFT code (3 atoms): 7 s on 8 vCPUs (AMD EPYC).", "starting structures, relaxed by the learned potential PET-MAD-S 1.6 (48 atoms): 23 s on 4 vCPUs (AMD EPYC).", "r²SCAN+rVV10 relaxations in our DFT code, with searches for lower electronic states, 12 runs (48 to 49 atoms): 19 to 534 s each on 16 vCPUs (AMD EPYC, AMD EPYC 9755, Intel Xeon).", "a search for resting places and paths, by the learned potential PET-MAD-S 1.6 (49 atoms): 835 s on 8 vCPUs (AMD EPYC).", "r²SCAN+rVV10 climbing elastic band in our DFT code, with a search for lower electronic states at its top, 5 runs (49 atoms): 74 to 332 s each on 16 vCPUs (AMD EPYC, Intel Xeon).", "single points in our DFT code, with searches for lower electronic states, by r²SCAN+rVV10, rev-vdW-DF2, RPBE, 4 runs (1 to 49 atoms): 71 to 133 s each on 16 vCPUs (AMD EPYC, Intel Xeon).", "HSE06+rVV10 single point in our DFT code, started from r²SCAN+rVV10's, with searches for lower electronic states, 2 runs (49 atoms): 16 to 30 s each on one H100.", "single points in our DFT code, with searches for lower electronic states, by r²SCAN+rVV10 (48 atoms): 82 s on 16 vCPUs (AMD EPYC).", "HSE06+rVV10 single point in our DFT code, started from r²SCAN+rVV10's, with searches for lower electronic states, 2 runs (1 to 48 atoms): 22 s each on one H200.", "r²SCAN+rVV10 relaxation of the solid metal in our DFT code (2 atoms): 19 s on 8 vCPUs (AMD EPYC)."]}